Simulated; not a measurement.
{"material": "amorphous In₇₈Zn₂₂ oxide", "nominal_atomic_percent": {"In": 32.64, "O": 58.16, "Zn": 9.21}, "how_its_cells_were_made": "The learned potential PET-MAD-S 1.6 cooled 6 melts of about 98 atoms (starting temperature 3100 to 3400 K) at 69 to 75 K/ps, with its pressure corrected to DFT's, to 45% of their starting temperature, and then to 300 K in a few ps. VASP, in r²SCAN+rVV10 without spin, then relaxed each glass's atoms and volume at 0 K. Springs kept the hot anions from pairing. So fast a quench leaves more disorder than a real glass has, and the composition may really crystallise or unmix.", "cell": "Number 5 of 6. One cell's values scatter about the glass's.", "atoms_in_the_cell": {"In": 32, "O": 57, "Zn": 9}, "structure": {"method": "A learned potential's quench, last relaxed in r²SCAN+rVV10 by our DFT code.", "cubic_cell_side_angstrom": 10.818, "positions_angstrom": {"In": [[3.05, 8.2, 3.45], [4.12, 3.29, 7.37], [9.32, 4.8, 7.38], [5.99, 8.38, 1.13], [8.3, 5.03, 2.12], [5.23, 5.62, 1.63], [2.46, 10.38, 1.0], [10.77, 5.1, 4.33], [6.44, 7.61, 7.61], [1.12, 9.42, 6.56], [4.11, 10.68, 6.2], [0.85, 10.64, 3.94], [1.38, 2.67, 6.06], [5.84, 2.84, 3.93], [8.79, 7.74, 5.04], [0.83, 7.28, 9.58], [6.46, 0.1, 9.41], [2.8, 6.45, 6.86], [0.04, 2.1, 1.62], [2.26, 0.85, 8.89], [9.86, 1.2, 7.56], [4.61, 2.42, 0.02], [8.97, 2.33, 4.45], [8.42, 10.69, 2.35], [1.63, 5.45, 1.32], [10.63, 7.86, 2.43], [7.01, 10.39, 5.66], [3.88, 8.77, 9.41], [1.32, 3.96, 9.33], [5.43, 0.29, 2.61], [10.12, 10.3, 10.42], [8.87, 6.37, 10.29]], "O": [[3.1, 1.65, 6.74], [5.99, 8.91, 9.31], [8.65, 2.94, 8.26], [10.54, 5.36, 9.0], [7.69, 6.03, 8.52], [6.46, 4.56, 2.89], [8.05, 8.79, 6.75], [2.27, 5.72, 10.09], [6.86, 6.63, 5.71], [1.83, 1.16, 2.49], [2.6, 9.68, 4.98], [5.95, 0.68, 7.38], [9.78, 3.73, 2.92], [3.55, 6.77, 5.0], [5.2, 4.49, 10.64], [7.35, 3.34, 5.39], [10.03, 0.93, 3.27], [1.05, 0.64, 10.67], [4.1, 9.64, 2.13], [9.27, 6.5, 3.32], [1.34, 6.45, 3.19], [3.98, 0.28, 10.33], [8.54, 0.05, 9.03], [1.16, 3.53, 0.66], [4.61, 3.97, 5.26], [5.98, 3.98, 7.72], [9.63, 9.35, 1.4], [8.48, 0.98, 6.04], [10.73, 6.55, 0.72], [4.39, 6.92, 8.14], [0.75, 2.28, 8.21], [3.22, 2.81, 9.33], [0.59, 0.71, 5.85], [4.48, 7.26, 0.24], [8.31, 4.37, 0.08], [3.4, 4.72, 2.25], [4.58, 2.17, 2.13], [1.31, 7.59, 7.55], [6.68, 10.31, 1.06], [7.31, 6.72, 0.98], [0.09, 10.24, 8.21], [2.98, 9.96, 7.85], [1.75, 3.74, 4.25], [1.46, 9.17, 2.45], [9.25, 1.26, 0.62], [7.61, 9.32, 3.91], [9.91, 6.17, 5.95], [10.64, 8.87, 4.78], [2.06, 8.78, 10.39], [9.73, 8.2, 9.64], [5.3, 0.74, 4.65], [10.24, 3.48, 5.82], [2.32, 4.46, 7.23], [7.31, 1.52, 3.1], [5.07, 7.36, 2.89], [6.48, 2.06, 10.06], [5.4, 8.97, 6.08]], "Zn": [[7.09, 2.29, 7.13], [5.56, 7.6, 4.69], [6.3, 4.87, 5.93], [3.28, 5.01, 4.22], [2.76, 2.83, 2.68], [8.41, 2.49, 10.26], [6.78, 4.43, 9.46], [4.16, 5.84, 9.74], [9.22, 9.17, 8.09]]}}, "density": {"method": "The volume that VASP's r²SCAN+rVV10 gave after the learned potential's quench.", "known_error": "It was 4% from the measured density (root mean square) in 45 oxide glasses and dense films.", "g_per_cm3": 6.79}, "thermal_conductivity": {"method": "Calculated by the harmonic theory of Allen and Feldman, in r²SCAN+rVV10 without spin, by our plane-wave PAW DFT code. That relaxed the cell's atoms again at its volume, to 0.003 eV/Å, and found its force constants by perturbation theory, at 500 eV and Γ. They were interpolated to 4×4×4 wavevectors, with the long-ranged forces of the Born charges. A mode's diffusivity sums its couplings to the others by the heat flux, and we gave that sum's delta function a Gaussian's standard deviation of 0.97 meV, which is four spacings of the lower half of the modes. The modes have Bose–Einstein statistics, and the structure is frozen at every temperature. Anharmonicity, the long free paths of sound waves, any electrons' heat and a film's interfaces are left out.", "known_error": "It usually reads low, and it failed its check on films. For about 55 bulk oxide glasses at room temperature, it gave a median 0.8 of the measured value, and 0.65 to 1.1 for eight in ten. About a quarter of those were measured as diffusivities, which we multiplied by our own heat capacities. For 19 oxide and nitride films the median was 0.8 too, but that range was 0.5 to 1.6, and it predicted the changes between one laboratory's films no better than assuming none. In–Zn and In–Ga–Zn oxides read 0.45 to 0.75, and no oxide of Hf or Zr could be checked. Other temperatures are nearly unchecked, and the cold values can be much lower still, as Si₃N₄'s was at 100 K.", "at_300_k_w_per_m_k": 0.827, "along_x_y_and_z_at_300_k_w_per_m_k": [0.829, 0.854, 0.799], "by_temperature_w_per_m_k": {"100 K": 0.466, "150 K": 0.615, "200 K": 0.715, "250 K": 0.782, "300 K": 0.827, "400 K": 0.881, "500 K": 0.91, "600 K": 0.926}}, "dielectric_response": {"method": "Perturbation theory in r²SCAN+rVV10 by our DFT code, on a shifted 2×2×2 mesh, with the ions' part from the harmonic modes at Γ. One soft mode can dominate that part in a cell.", "known_error": "These weren't themselves checked against measurements. In 356 oxide cells both constants were a median 2% above those of a method in VASP, whose static constant erred by about 25% against measured oxides. That one was 1.6 to 1.8 times too high for five of nine films with much La or Zr, and only 0.4 to 0.6 of the four highest measured constants, those of Nb₂O₅, SrTa₂O₆, LaLuO₃ and a bismuth borate.", "electronic_dielectric_constant": 4.56, "static_dielectric_constant": 15.1, "mean_born_charges_e": {"In": 3.27, "O": -2.17, "Zn": 2.12}}, "run_times": ["r²SCAN+rVV10 relaxation, perturbation theory with a field and Allen–Feldman sums in our DFT code (98 atoms): 647 s on 16 vCPUs (AMD EPYC)."]}